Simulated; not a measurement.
{"material": "amorphous SiO₂/largely crystalline HfO₂ with an oxide layer of 50% Gd and 50% Yb", "family": "dipole layers between amorphous silica and largely crystalline hafnia", "design": {"dopant": "Gd", "codopant": "Yb", "share": 50}, "added_cations_1e14_per_cm2": {"Gd": 3.63, "Yb": 3.63}, "method": "Learned potentials made this structure. NEP89 quenched the two films, and PET-MAD relaxed them, and then, with every mass set to 25 u, melted the middle of the stack at 5000 K, held it at 3200 K for 4.5 ps, cooled it to 1400 K in 9 ps and then to 100 K, and relaxed it. r²SCAN in VASP at 420 eV (PAW, Γ point, dipole correction) then relaxed it for up to 12 steps, towards 0.12 eV/Å. Atoms tagged 0 stayed where the potentials put them, and those tagged 2 moved as one body. A threshold shift is the vacuum step of a blank, which is the same stack with a layer of HfO₂, less this stack's. The learned potential is poor for open 4f shells, so it melted Y in place of Gd, and only the DFT relaxation tells the two apart. There Gd is trivalent, with its 4f electrons held in the core, so their levels are left out of the gap. The learned potential is poor for open 4f shells, so it melted Lu in place of Yb, and only the DFT relaxation tells the two apart. There Yb is trivalent, with its 4f electrons held in the core, so their levels are left out of the gap. Our DFT code has no PAW file of Eu, Gd or Yb with 4f in the core, so VASP calculated these cells. The undoped ones are our DFT code's.", "check_against_measurements": "This method missed its check: for six elements, differences between mean shifts were 0.32 V off, where 0.25 was allowed and predicting no change gives 0.44. That supports a large change's direction, and not its size. The other quantities are unchecked. Measured with Gd alone, in other stacks: about −0.35 V from a cap of unknown dose, though +0.11 V without the gate's silicon overlayer (Caraveo-Frescas et al., Applied Physics Letters, 2012). No measured shift was compared for Yb.", "limits": "There is no silicon channel, gate metal or fixed charge, and the layer was put at the interface by hand. The potentials have no explicit long-range electrostatics. PET-MAD's energies favour large dipoles more than r²SCAN's do, so it probably exaggerates differences between layers. The slab's free faces can set its gap. The melt's height is fixed by an assumed volume for each oxide, which the added thickness mostly repeats.", "note": "This is one small glass. Its step scatters from glass to glass by 0.6 to 1.2 V, depending on the layer, so only the mean of many is a prediction. A state's shares are of its weight inside VASP's PAW spheres, and another division would give other shares.", "zero_of_the_shifts": "The blank only adds HfO₂ to HfO₂, which should shift nothing, yet its vacuum step lies 0.26 ± 0.05 V from that of the stack with no layer, for an unknown cause. So the zero of these shifts is unsure by about that much, and those from the blank were mostly more negative than the measured ones.", "threshold_shift_of_all_cells_V": {"mean": -0.424, "standard_error": 0.083, "cells": 128, "mean_from_the_stack_with_no_layer": -0.159}, "r2SCAN": {"vacuum_step_hafnia_less_silica_eV": -2.139, "slab_gap_eV": 3.461, "highest_filled_state_shares": {"O": 0.88, "Si": 0.0, "Hf": 0.02, "Yb": 0.07, "Gd": 0.03}, "lowest_empty_state_shares": {"O": 0.15, "Si": 0.0, "Hf": 0.85, "Yb": 0.0, "Gd": 0.0}, "threshold_shift_V": 0.521, "largest_force_left_eV_per_angstrom": 0.21, "dopants": {"Gd": {"effective_coordination_number": 5.36, "oxygen_bond_angstrom": 2.291, "share_of_its_oxygens_on_Si": 0.59, "share_of_its_oxygens_on_Hf": 0.35}, "Yb": {"effective_coordination_number": 4.94, "oxygen_bond_angstrom": 2.181, "share_of_its_oxygens_on_Si": 0.53, "share_of_its_oxygens_on_Hf": 0.37}}, "Si_O_Si_bridges": 42, "oxygens_on_one_Si": 13, "O_O_bonds": 0}, "structure_from_the_learned_potentials": {"cell_angstrom": [10.5, 10.5, 29.0], "elements": "O O O O Si O Si O O O O O Si O O Si Si Si O Si Si O O O Si O Si O O Si O O O Si O O O O O Si Si O O Si O O O O O Si Si O O O O O O Si Si O Si O O O Si Si O O Si O O Si O O Hf Hf O O O O O O O O O Hf Hf O Hf O Hf Hf Hf Hf O O Hf O Hf O O O O O O O O Hf Hf O Hf Hf Hf O O O Hf O O O O O O Hf O Hf O O O O O O Hf Hf O O O Hf O O O O Hf Hf O O Yb O O Yb Yb O O O Gd O O Gd Yb Gd O Gd O O", "tags": "10110000110111101011100100001110110111110001000101110100000011100101001011211212112221121211122221221211121222221122222121121111121221211112221211111111111111111111", "positions_angstrom": [[3.332, 7.875, 10.352], [8.443, 6.073, 7.854], [5.144, 3.394, 11.48], [6.815, 1.88, 10.623], [9.724, 2.888, 8.335], [2.887, 0.908, 8.04], [4.263, 3.494, 7.008], [10.034, 6.24, 5.844], [0.929, 9.096, 10.125], [2.444, 9.238, 12.351], [4.219, 4.968, 6.341], [8.442, 6.383, 10.36], [3.44, 1.803, 9.274], [5.76, 6.824, 10.063], [7.068, 7.654, 12.281], [7.697, 0.242, 5.865], [1.758, 2.572, 11.83], [8.454, 5.959, 6.221], [9.346, 0.677, 11.974], [4.006, 4.521, 11.802], [6.99, 6.516, 11.151], [3.634, 6.554, 8.202], [2.22, 6.694, 6.038], [0.2, 2.966, 11.653], [1.938, 1.7, 6.953], [7.77, 4.581, 5.63], [6.352, 8.117, 6.125], [4.83, 7.526, 5.98], [7.42, 4.135, 9.601], [5.883, 0.577, 10.675], [4.545, 0.816, 9.854], [3.028, 2.708, 6.252], [8.924, 8.861, 9.08], [8.603, 5.226, 9.228], [8.655, 2.882, 7.148], [9.335, 1.97, 9.639], [9.556, 5.92, 13.31], [2.638, 3.814, 12.318], [2.332, 2.02, 10.425], [9.334, 2.147, 11.268], [7.491, 9.409, 8.508], [9.236, 10.458, 5.421], [0.541, 7.594, 7.939], [1.992, 8.273, 11.126], [6.641, 9.567, 5.393], [3.904, 3.24, 8.6], [10.012, 4.357, 8.97], [6.796, 9.891, 9.923], [6.643, 8.289, 7.707], [4.169, 6.638, 9.734], [6.809, 3.545, 11.091], [5.256, 0.231, 15.411], [7.672, 0.173, 7.499], [4.265, 5.597, 12.962], [0.144, 10.117, 7.706], [0.609, 8.67, 5.538], [5.844, 3.1, 6.837], [0.024, 8.908, 8.787], [0.727, 7.261, 6.338], [7.322, 1.73, 5.313], [0.058, 7.131, 12.991], [1.759, 1.542, 13.08], [3.659, 5.289, 10.43], [1.306, 0.767, 5.781], [0.179, 10.134, 6.076], [6.838, 0.147, 15.733], [0.671, 2.4, 7.754], [9.56, 8.468, 12.858], [3.73, 6.478, 6.605], [7.495, 7.1, 5.579], [5.698, 10.434, 12.157], [7.357, 3.101, 6.219], [7.404, 1.666, 19.063], [9.905, 0.143, 17.961], [7.44, 7.159, 23.259], [0.987, 3.509, 19.539], [8.037, 6.925, 18.534], [8.588, 1.91, 23.687], [5.025, 1.914, 20.059], [8.914, 3.661, 21.874], [6.871, 5.16, 14.693], [0.097, 5.462, 19.917], [3.337, 5.406, 23.684], [0.94, 3.657, 21.681], [0.901, 8.909, 23.64], [0.669, 0.204, 19.534], [9.351, 5.478, 17.808], [8.589, 8.908, 23.687], [6.455, 3.438, 19.514], [6.188, 3.662, 21.674], [3.788, 8.753, 17.992], [3.693, 2.104, 18.153], [1.083, 7.333, 19.565], [7.44, 3.66, 23.26], [3.343, 8.913, 23.683], [6.147, 8.911, 23.628], [4.779, 8.912, 22.154], [10.178, 1.956, 20.073], [10.031, 8.91, 22.165], [3.342, 1.91, 23.683], [2.801, 4.047, 18.887], [3.659, 3.66, 21.866], [7.413, 9.734, 14.44], [5.189, 3.546, 17.978], [1.955, 9.239, 18.799], [3.664, 7.16, 21.874], [2.064, 1.64, 19.27], [4.779, 1.912, 22.153], [7.443, 0.158, 23.26], [0.898, 1.911, 23.642], [10.031, 1.911, 22.166], [2.193, 3.658, 23.264], [6.149, 0.151, 19.428], [10.21, 8.874, 20.034], [8.912, 7.163, 21.869], [6.142, 5.41, 23.631], [2.193, 7.16, 23.265], [6.19, 7.158, 21.672], [0.942, 7.162, 21.68], [5.438, 5.41, 19.903], [3.662, 0.162, 21.867], [10.494, 3.72, 17.864], [0.979, 7.6, 14.235], [2.197, 0.159, 23.265], [0.084, 7.265, 17.87], [6.364, 7.335, 19.582], [0.792, 10.495, 15.136], [3.172, 8.747, 16.145], [4.51, 0.182, 18.169], [0.895, 5.414, 23.632], [3.875, 5.356, 16.21], [8.585, 5.412, 23.683], [4.776, 5.409, 22.156], [5.059, 5.808, 14.713], [6.147, 1.912, 23.627], [4.922, 8.845, 19.998], [2.847, 6.867, 18.789], [4.122, 5.389, 18.126], [5.598, 7.667, 14.73], [8.915, 0.16, 21.874], [0.941, 0.159, 21.684], [6.19, 0.159, 21.674], [8.748, 8.891, 18.019], [10.027, 5.413, 22.159], [2.813, 2.19, 16.489], [9.908, 2.848, 15.344], [7.76, 9.662, 12.337], [7.548, 1.579, 15.897], [9.11, 8.453, 16.14], [1.289, 2.016, 15.152], [8.875, 2.162, 17.392], [6.776, 5.086, 11.844], [7.45, 9.111, 19.675], [7.956, 4.122, 18.405], [0.923, 8.552, 16.088], [7.077, 9.91, 17.263], [8.237, 3.146, 12.039], [7.956, 7.342, 14.642], [8.72, 4.178, 14.218], [4.479, 9.392, 14.061], [5.233, 7.235, 17.917], [0.582, 10.134, 13.064], [1.052, 7.043, 11.684], [9.044, 5.606, 15.939]]}, "structure_after_r2SCAN": {"cell_angstrom": [10.5, 10.5, 29.0], "elements": "O O O O Si O Si O O O O O Si O O Si Si Si O Si Si O O O Si O Si O O Si O O O Si O O O O O Si Si O O Si O O O O O Si Si O O O O O O Si Si O Si O O O Si Si O O Si O O Si O O Hf Hf O O O O O O O O O Hf Hf O Hf O Hf Hf Hf Hf O O Hf O Hf O O O O O O O O Hf Hf O Hf Hf Hf O O O Hf O O O O O O Hf O Hf O O O O O O Hf Hf O O O Hf O O O O Hf Hf O O Yb O O Yb Yb O O O Gd O O Gd Yb Gd O Gd O O", "tags": "10110000110111101011100100001110110111110001000101110100000011100101001011211212112221121211122221221211121222221122222121121111121221211112221211111111111111111111", "positions_angstrom": [[3.449, 7.976, 10.277], [8.443, 6.073, 7.854], [5.118, 3.439, 11.442], [6.76, 1.903, 10.561], [9.724, 2.888, 8.335], [2.887, 0.908, 8.04], [4.263, 3.494, 7.008], [10.034, 6.24, 5.844], [0.964, 9.125, 10.094], [2.511, 9.266, 12.284], [4.219, 4.968, 6.341], [8.472, 6.374, 10.352], [3.42, 1.817, 9.269], [5.794, 6.784, 10.013], [7.073, 7.661, 12.208], [7.697, 0.242, 5.865], [1.75, 2.626, 11.773], [8.454, 5.959, 6.221], [9.391, 0.686, 11.928], [3.988, 4.571, 11.773], [7.006, 6.498, 11.11], [3.634, 6.554, 8.202], [2.22, 6.694, 6.038], [0.179, 3.019, 11.684], [1.938, 1.7, 6.953], [7.77, 4.581, 5.63], [6.352, 8.117, 6.125], [4.83, 7.526, 5.98], [7.413, 4.144, 9.569], [5.856, 0.59, 10.666], [4.465, 0.812, 9.942], [3.028, 2.708, 6.252], [8.922, 8.879, 9.116], [8.61, 5.223, 9.216], [8.655, 2.882, 7.148], [9.339, 1.966, 9.631], [9.726, 5.876, 13.141], [2.626, 3.858, 12.31], [2.258, 2.117, 10.341], [9.35, 2.158, 11.247], [7.491, 9.409, 8.508], [9.236, 10.458, 5.421], [0.541, 7.594, 7.939], [2.087, 8.324, 11.038], [6.641, 9.567, 5.393], [3.904, 3.24, 8.6], [10.012, 4.357, 8.97], [6.77, 9.908, 9.897], [6.643, 8.289, 7.707], [4.197, 6.662, 9.707], [6.788, 3.55, 11.049], [5.506, 0.183, 15.268], [7.672, 0.173, 7.499], [4.293, 5.658, 12.913], [0.144, 10.117, 7.706], [0.609, 8.67, 5.538], [5.844, 3.1, 6.837], [0.024, 8.908, 8.787], [0.727, 7.261, 6.338], [7.322, 1.73, 5.313], [0.165, 7.121, 12.784], [1.839, 1.529, 12.952], [3.619, 5.347, 10.418], [1.306, 0.767, 5.781], [0.179, 10.134, 6.076], [7.09, 0.122, 15.559], [0.671, 2.4, 7.754], [9.619, 8.406, 12.584], [3.73, 6.478, 6.605], [7.495, 7.1, 5.579], [5.764, 10.429, 12.142], [7.357, 3.101, 6.219], [7.706, 1.647, 18.823], [10.196, 0.124, 17.765], [7.793, 7.139, 22.99], [1.317, 3.481, 19.282], [8.37, 6.904, 18.344], [8.94, 1.89, 23.418], [5.353, 1.896, 19.808], [9.267, 3.641, 21.605], [7.079, 5.13, 14.605], [0.43, 5.426, 19.697], [3.69, 5.386, 23.416], [1.293, 3.637, 21.412], [1.254, 8.889, 23.371], [1.0, 0.186, 19.278], [9.669, 5.45, 17.589], [8.942, 8.888, 23.418], [6.778, 3.413, 19.264], [6.541, 3.642, 21.405], [4.106, 8.723, 17.792], [4.03, 2.098, 17.909], [1.401, 7.303, 19.321], [7.793, 3.64, 22.992], [3.696, 8.893, 23.414], [6.5, 8.891, 23.359], [5.132, 8.892, 21.885], [10.522, 1.935, 19.824], [10.384, 8.89, 21.896], [3.695, 1.89, 23.414], [3.135, 4.014, 18.685], [4.012, 3.64, 21.597], [7.695, 9.718, 14.292], [5.514, 3.555, 17.749], [2.238, 9.197, 18.516], [4.016, 7.14, 21.605], [2.359, 1.614, 18.939], [5.132, 1.892, 21.884], [7.796, 0.138, 22.991], [1.251, 1.891, 23.373], [10.384, 1.891, 21.897], [2.546, 3.638, 22.995], [6.463, 0.131, 19.16], [10.536, 8.852, 19.782], [9.265, 7.143, 21.6], [6.495, 5.39, 23.362], [2.546, 7.14, 22.996], [6.542, 7.138, 21.403], [1.294, 7.142, 21.411], [5.759, 5.392, 19.683], [4.015, 0.142, 21.598], [10.839, 3.71, 17.614], [1.004, 7.732, 14.045], [2.55, 0.139, 22.996], [0.409, 7.171, 17.651], [6.684, 7.305, 19.334], [1.101, 10.571, 15.1], [3.477, 8.677, 15.958], [4.787, 0.157, 17.962], [1.248, 5.394, 23.363], [4.084, 5.364, 16.056], [8.938, 5.392, 23.414], [5.129, 5.389, 21.887], [5.278, 5.781, 14.57], [6.5, 1.892, 23.358], [5.243, 8.824, 19.752], [3.182, 6.858, 18.612], [4.429, 5.369, 17.939], [5.827, 7.626, 14.644], [9.268, 0.14, 21.605], [1.294, 0.139, 21.416], [6.543, 0.139, 21.405], [9.038, 8.892, 17.86], [10.38, 5.393, 21.89], [3.245, 2.255, 16.218], [10.131, 2.808, 15.183], [7.842, 9.637, 12.153], [7.8, 1.554, 15.736], [9.369, 8.45, 16.01], [1.584, 2.089, 15.015], [9.188, 2.144, 17.172], [6.796, 5.078, 11.828], [7.743, 9.084, 19.477], [8.297, 4.091, 18.21], [1.223, 8.571, 15.974], [7.343, 9.894, 17.112], [8.215, 3.12, 11.989], [8.177, 7.331, 14.505], [8.902, 4.135, 14.067], [4.618, 9.336, 13.939], [5.547, 7.204, 17.695], [0.624, 10.12, 13.05], [1.222, 7.015, 11.541], [9.302, 5.563, 15.753]]}, "run_times": ["melt and quench of 2 cells with the learned potential PET-MAD, 64 runs (164 atoms): 2,868 to 4,470 s each on 4 vCPUs (AMD EPYC, Intel Xeon).", "r²SCAN relaxation in VASP, 128 runs (164 atoms): 917 to 5,126 s each on 16 vCPUs (AMD EPYC, Intel Xeon).", "HSE06 single point in VASP, 4 runs (164 atoms): 1,371 to 2,022 s each on 16 vCPUs (AMD EPYC, Intel Xeon)."]}